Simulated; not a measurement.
{"series": "ZrO2 with 2n Ga on cation sites and n anion vacancies, in a cell of 32 formula units, as a (001) film at +2% strain", "what_changes": "the number n", "about": "These values are gathered from the members' own records, and the series may have further members that aren't given here. A pair of members is compared in the methods that have both. The methods disagree on it if two put it in opposite orders, each by more than any stated margin, and it's otherwise too close to tell if one is within that margin. Signs are counted likewise. A percentage is null where the mean size is within the margin. Agreement between methods doesn't show that they're right.", "quantities": [{"quantity": "the monoclinic (P2₁/c) phase's energy over that of the polar phase in the film's named orientation, in meV per formula unit", "methods_and_checks": ["DFT, from structures that the learned potential PET-MAD proposed. Each semilocal functional has its own relaxations, and any other method is a single point on those of r²SCAN+rVV10. A film is a bulk cell, strained from its own composition's stress-free polar phase. This phase takes its lowest orientation on that plane in r²SCAN+rVV10, while the polar one that it's set against isn't turned. The other methods mostly keep that orientation, which needn't be their lowest. The nearest checks against measurements follow, for r²SCAN+rVV10. The tetragonal phase's energy over the monoclinic's at 0 K, against the heats of that change in hot HfO2 and ZrO2: 28% too high on 2 values (mark 30%); the change is 98% off. This missed our marks. Whether the dopants with which one lab found a high remanent polarisation (Y, La, Sr, Ba, Nd, Sm and Er) favour polar over monoclinic HfO2, at 6.25%, more than those with a low one (Al, Ga, In, Mg, Co and Ni): 42 of 42 pairs go the right way. This met our marks. The order within either group wasn't tested. Which way HfO2's phases move with more Y, Sr, Ba, Mg or Ce, against experiment: 5 of 6 go the right way. This met our marks. The wrong one is Mg's."], "members": [{"member": "n = 0 (Zr32O64)", "r²SCAN+rVV10": -64.8, "r²SCAN": -81.5, "PBEsol": -83.5, "LDA": -71.6, "HSE06": -100.4, "RPA@r²SCAN": -81.3}, {"member": "n = 1 (Zr30Ga2O63)", "r²SCAN+rVV10": -57.6, "r²SCAN": -72.9, "PBEsol": -74.1, "LDA": -61.9, "HSE06": -89.2}, {"member": "n = 2 (Zr28Ga4O62)", "note": "No value, as the polar phase relaxed to a structure nearer to the tetragonal phase."}], "agreement": {"margin": 2.0, "all methods": {"on_each_member's_sign": {"agree": 2, "disagree": 0}, "on_each_pair's_order": {"agree": 1, "disagree": 0}}, "r²SCAN against r²SCAN+rVV10": {"on_each_member's_sign": {"agree": 2, "disagree": 0}, "on_each_pair's_order": {"agree": 1, "disagree": 0}, "mean_difference": -16.0, "mean_absolute_difference_as_percent_of_the_mean_size": 26.1, "mean_absolute_difference_in_changes_between_members_as_percent_of_their_mean_size": 19.4}, "PBEsol against r²SCAN+rVV10": {"on_each_member's_sign": {"agree": 2, "disagree": 0}, "on_each_pair's_order": {"agree": 1, "disagree": 0}, "mean_difference": -17.6, "mean_absolute_difference_as_percent_of_the_mean_size": 28.8, "mean_absolute_difference_in_changes_between_members_as_percent_of_their_mean_size": 30.6}, "LDA against r²SCAN+rVV10": {"on_each_member's_sign": {"agree": 2, "disagree": 0}, "on_each_pair's_order": {"agree": 1, "disagree": 0}, "mean_difference": -5.55, "mean_absolute_difference_as_percent_of_the_mean_size": 9.1, "mean_absolute_difference_in_changes_between_members_as_percent_of_their_mean_size": 34.7}, "HSE06 against r²SCAN+rVV10": {"on_each_member's_sign": {"agree": 2, "disagree": 0}, "on_each_pair's_order": {"agree": 1, "disagree": 0}, "mean_difference": -33.6, "mean_absolute_difference_as_percent_of_the_mean_size": 54.9, "mean_absolute_difference_in_changes_between_members_as_percent_of_their_mean_size": 55.6}}}, {"quantity": "the best-oriented polar phase's energy over that of the polar phase in the film's named orientation, in meV per formula unit", "methods_and_checks": ["DFT, from structures that the learned potential PET-MAD proposed. Each semilocal functional has its own relaxations, and any other method is a single point on those of r²SCAN+rVV10. A film is a bulk cell, strained from its own composition's stress-free polar phase. This phase takes its lowest orientation on that plane in r²SCAN+rVV10, while the polar one that it's set against isn't turned. The other methods mostly keep that orientation, which needn't be their lowest. The nearest checks against measurements follow, for r²SCAN+rVV10. The tetragonal phase's energy over the monoclinic's at 0 K, against the heats of that change in hot HfO2 and ZrO2: 28% too high on 2 values (mark 30%); the change is 98% off. This missed our marks. Whether the dopants with which one lab found a high remanent polarisation (Y, La, Sr, Ba, Nd, Sm and Er) favour polar over monoclinic HfO2, at 6.25%, more than those with a low one (Al, Ga, In, Mg, Co and Ni): 42 of 42 pairs go the right way. This met our marks. The order within either group wasn't tested. Which way HfO2's phases move with more Y, Sr, Ba, Mg or Ce, against experiment: 5 of 6 go the right way. This met our marks. The wrong one is Mg's."], "members": [{"member": "n = 0 (Zr32O64)", "r²SCAN+rVV10": -11.3, "r²SCAN": -11.4, "PBEsol": -10.3, "LDA": -9.6, "HSE06": -12.4, "RPA@r²SCAN": -14.8}, {"member": "n = 1 (Zr30Ga2O63)", "r²SCAN+rVV10": -10.9, "r²SCAN": -10.8, "PBEsol": -10.1, "LDA": -10.1, "HSE06": -11.5}, {"member": "n = 2 (Zr28Ga4O62)", "note": "No value, as the polar phase relaxed to a structure nearer to the tetragonal phase."}], "agreement": {"margin": 2.0, "all methods": {"on_each_member's_sign": {"agree": 2, "disagree": 0}, "on_each_pair's_order": {"agree": 0, "disagree": 0, "too_close_to_tell": 1}}, "r²SCAN against r²SCAN+rVV10": {"on_each_member's_sign": {"agree": 2, "disagree": 0}, "on_each_pair's_order": {"agree": 0, "disagree": 0, "too_close_to_tell": 1}, "mean_difference": 0.0, "mean_absolute_difference_as_percent_of_the_mean_size": 0.9, "mean_absolute_difference_in_changes_between_members_as_percent_of_their_mean_size": null}, "PBEsol against r²SCAN+rVV10": {"on_each_member's_sign": {"agree": 2, "disagree": 0}, "on_each_pair's_order": {"agree": 0, "disagree": 0, "too_close_to_tell": 1}, "mean_difference": 0.9, "mean_absolute_difference_as_percent_of_the_mean_size": 8.1, "mean_absolute_difference_in_changes_between_members_as_percent_of_their_mean_size": null}, "LDA against r²SCAN+rVV10": {"on_each_member's_sign": {"agree": 2, "disagree": 0}, "on_each_pair's_order": {"agree": 0, "disagree": 0, "too_close_to_tell": 1}, "mean_difference": 1.25, "mean_absolute_difference_as_percent_of_the_mean_size": 11.3, "mean_absolute_difference_in_changes_between_members_as_percent_of_their_mean_size": null}, "HSE06 against r²SCAN+rVV10": {"on_each_member's_sign": {"agree": 2, "disagree": 0}, "on_each_pair's_order": {"agree": 0, "disagree": 0, "too_close_to_tell": 1}, "mean_difference": -0.85, "mean_absolute_difference_as_percent_of_the_mean_size": 7.7, "mean_absolute_difference_in_changes_between_members_as_percent_of_their_mean_size": null}}}, {"quantity": "the polar phase's gap, in eV", "methods_and_checks": ["DFT, from structures that the learned potential PET-MAD proposed. Each semilocal functional has its own relaxations, and any other method is a single point on those of r²SCAN+rVV10. A film is a bulk cell, strained from its own composition's stress-free polar phase. The gap counts a defect's level. The nearest checks against measurements follow. The HSE06 gap, against a film of Hf0.5Zr0.5O2: 6% too high on 1 value (mark 10%). This met our marks."], "members": [{"member": "n = 0 (Zr32O64)", "r²SCAN+rVV10": 4.4, "r²SCAN": 4.44, "PBEsol": 3.88, "LDA": 3.87, "HSE06": 5.52, "G₀W₀@r²SCAN": 5.74}, {"member": "n = 1 (Zr30Ga2O63)", "r²SCAN+rVV10": 3.92, "r²SCAN": 3.97, "PBEsol": 3.5, "LDA": 3.49, "HSE06": 5.04}, {"member": "n = 2 (Zr28Ga4O62)", "note": "No value, as the polar phase relaxed to a structure nearer to the tetragonal phase."}], "agreement": {"margin": 0.03, "all methods": {"on_each_member's_sign": {"agree": 2, "disagree": 0}, "on_each_pair's_order": {"agree": 1, "disagree": 0}}, "r²SCAN against r²SCAN+rVV10": {"on_each_member's_sign": {"agree": 2, "disagree": 0}, "on_each_pair's_order": {"agree": 1, "disagree": 0}, "mean_difference": 0.045, "mean_absolute_difference_as_percent_of_the_mean_size": 1.1, "mean_absolute_difference_in_changes_between_members_as_percent_of_their_mean_size": 2.1}, "PBEsol against r²SCAN+rVV10": {"on_each_member's_sign": {"agree": 2, "disagree": 0}, "on_each_pair's_order": {"agree": 1, "disagree": 0}, "mean_difference": -0.47, "mean_absolute_difference_as_percent_of_the_mean_size": 11.3, "mean_absolute_difference_in_changes_between_members_as_percent_of_their_mean_size": 20.8}, "LDA against r²SCAN+rVV10": {"on_each_member's_sign": {"agree": 2, "disagree": 0}, "on_each_pair's_order": {"agree": 1, "disagree": 0}, "mean_difference": -0.48, "mean_absolute_difference_as_percent_of_the_mean_size": 11.5, "mean_absolute_difference_in_changes_between_members_as_percent_of_their_mean_size": 20.8}, "HSE06 against r²SCAN+rVV10": {"on_each_member's_sign": {"agree": 2, "disagree": 0}, "on_each_pair's_order": {"agree": 1, "disagree": 0}, "mean_difference": 1.12, "mean_absolute_difference_as_percent_of_the_mean_size": 26.9, "mean_absolute_difference_in_changes_between_members_as_percent_of_their_mean_size": 0.0}}}, {"quantity": "the barrier to uniform reversal across the cation planes, in meV per formula unit", "methods_and_checks": ["DFT, from structures that the learned potential PET-MAD proposed. Each semilocal functional has its own relaxations, and any other method is a single point on those of r²SCAN+rVV10. A film is a bulk cell, strained from its own composition's stress-free polar phase. A barrier is its top over the starting state, so it leaves out the larger climb from any lower structure on the way. Barriers have no measured values. The nearest checks against measurements follow, for r²SCAN+rVV10. The steepest slope of a uniform reversal's energy against its polarisation, on the route where it's least, against the coercive fields along c of (111) HfO2 films with Ce, Y or Zr: 7.7 times as large on 5 values (mark 50%). This missed our marks. Films switch by nuclei and moving walls."], "members": [{"member": "n = 0 (Zr32O64)", "r²SCAN+rVV10": 137.0, "r²SCAN": 157.2, "PBEsol": 140.4, "LDA": 126.2, "HSE06": 180.5, "RPA@r²SCAN": 146.0}, {"member": "n = 1 (Zr30Ga2O63)", "r²SCAN+rVV10": 149.1, "r²SCAN": 169.9, "PBEsol": 147.5, "LDA": 133.1, "HSE06": 191.5}, {"member": "n = 2 (Zr28Ga4O62)", "note": "No value, as the polar phase relaxed to a structure nearer to the tetragonal phase."}], "agreement": {"margin": 2.0, "all methods": {"on_each_member's_sign": {"agree": 2, "disagree": 0}, "on_each_pair's_order": {"agree": 1, "disagree": 0}}, "r²SCAN against r²SCAN+rVV10": {"on_each_member's_sign": {"agree": 2, "disagree": 0}, "on_each_pair's_order": {"agree": 1, "disagree": 0}, "mean_difference": 20.5, "mean_absolute_difference_as_percent_of_the_mean_size": 14.3, "mean_absolute_difference_in_changes_between_members_as_percent_of_their_mean_size": 5.0}, "PBEsol against r²SCAN+rVV10": {"on_each_member's_sign": {"agree": 2, "disagree": 0}, "on_each_pair's_order": {"agree": 1, "disagree": 0}, "mean_difference": 0.9, "mean_absolute_difference_as_percent_of_the_mean_size": 1.7, "mean_absolute_difference_in_changes_between_members_as_percent_of_their_mean_size": 41.3}, "LDA against r²SCAN+rVV10": {"on_each_member's_sign": {"agree": 2, "disagree": 0}, "on_each_pair's_order": {"agree": 1, "disagree": 0}, "mean_difference": -13.4, "mean_absolute_difference_as_percent_of_the_mean_size": 9.4, "mean_absolute_difference_in_changes_between_members_as_percent_of_their_mean_size": 43.0}, "HSE06 against r²SCAN+rVV10": {"on_each_member's_sign": {"agree": 2, "disagree": 0}, "on_each_pair's_order": {"agree": 1, "disagree": 0}, "mean_difference": 43.0, "mean_absolute_difference_as_percent_of_the_mean_size": 30.0, "mean_absolute_difference_in_changes_between_members_as_percent_of_their_mean_size": 9.1}}}, {"quantity": "the polarisation that reverses across the cation planes, in μC/cm²", "methods_and_checks": ["DFT, from structures that the learned potential PET-MAD proposed. Each semilocal functional has its own relaxations, and any other method is a single point on those of r²SCAN+rVV10. A film is a bulk cell, strained from its own composition's stress-free polar phase. The nearest checks against measurements follow, for r²SCAN+rVV10. The polarisation by the tetragonal route, against spontaneous ones inferred from Y-doped HfO2 films: 12% off on 3 values (mark 20%). This met our marks. That polarisation, against √3 times the remanent one of (111) HfO2 films with Ce, Y or Zr: 2.1 times as large on 5 values (mark 20%); the changes are 46% off; 2 of 2 go the right way. This missed our marks. A remanent value counts only the part of a film that is polar and switches."], "members": [{"member": "n = 0 (Zr32O64)", "r²SCAN+rVV10": 70.0, "r²SCAN": 72.2, "PBEsol": 69.5, "LDA": 67.5}, {"member": "n = 1 (Zr30Ga2O63)", "r²SCAN+rVV10": 74.8, "r²SCAN": 76.9, "PBEsol": 73.6, "LDA": 72.1}, {"member": "n = 2 (Zr28Ga4O62)", "note": "No value, as the polar phase relaxed to a structure nearer to the tetragonal phase."}], "agreement": {"margin": 0.3, "all methods": {"on_each_member's_sign": {"agree": 2, "disagree": 0}, "on_each_pair's_order": {"agree": 1, "disagree": 0}}, "r²SCAN against r²SCAN+rVV10": {"on_each_member's_sign": {"agree": 2, "disagree": 0}, "on_each_pair's_order": {"agree": 1, "disagree": 0}, "mean_difference": 2.15, "mean_absolute_difference_as_percent_of_the_mean_size": 3.0, "mean_absolute_difference_in_changes_between_members_as_percent_of_their_mean_size": 2.1}, "PBEsol against r²SCAN+rVV10": {"on_each_member's_sign": {"agree": 2, "disagree": 0}, "on_each_pair's_order": {"agree": 1, "disagree": 0}, "mean_difference": -0.85, "mean_absolute_difference_as_percent_of_the_mean_size": 1.2, "mean_absolute_difference_in_changes_between_members_as_percent_of_their_mean_size": 14.6}, "LDA against r²SCAN+rVV10": {"on_each_member's_sign": {"agree": 2, "disagree": 0}, "on_each_pair's_order": {"agree": 1, "disagree": 0}, "mean_difference": -2.6, "mean_absolute_difference_as_percent_of_the_mean_size": 3.6, "mean_absolute_difference_in_changes_between_members_as_percent_of_their_mean_size": 4.2}}}]}